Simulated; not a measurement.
{"material": "amorphous Zn₅₇Al₁₈Si₁₈Sn₇ oxide", "nominal_atomic_percent": {"Al": 7.69, "O": 57.26, "Si": 7.69, "Sn": 2.99, "Zn": 24.36}, "how_its_cells_were_made": "The learned potential PET-MAD-S 1.6 cooled 6 melts of about 102 atoms (starting temperature 2700 to 3000 K) at 58 to 66 K/ps, with its pressure corrected to DFT's, to 45% of their starting temperature, and then to 300 K in a few ps. VASP, in r²SCAN+rVV10 without spin, then relaxed each glass's atoms and volume at 0 K. Springs kept the hot anions from pairing. So fast a quench leaves more disorder than a real glass has, and the composition may really crystallise or unmix.", "cell": "Number 2 of 6. One cell's values scatter about the glass's.", "atoms_in_the_cell": {"Al": 8, "O": 59, "Si": 8, "Sn": 3, "Zn": 25}, "structure": {"method": "A learned potential's quench, last relaxed in r²SCAN+rVV10 by our DFT code.", "cubic_cell_side_angstrom": 10.615, "positions_angstrom": {"Al": [[1.12, 1.55, 1.73], [1.41, 9.06, 3.27], [4.67, 6.58, 4.31], [0.81, 2.64, 4.92], [7.35, 5.94, 5.49], [0.99, 4.91, 7.81], [8.97, 3.56, 6.75], [4.85, 7.52, 1.32]], "O": [[4.3, 9.98, 6.67], [3.53, 4.45, 9.06], [8.23, 2.5, 2.51], [9.17, 7.98, 1.26], [6.51, 8.14, 1.15], [5.23, 6.4, 2.66], [5.84, 1.43, 8.58], [4.03, 9.0, 1.69], [0.97, 3.39, 8.63], [4.4, 6.87, 7.82], [7.71, 6.97, 6.84], [10.23, 9.67, 6.77], [6.63, 1.57, 5.25], [10.4, 8.74, 3.92], [10.52, 2.62, 0.79], [1.35, 8.44, 10.37], [10.21, 2.5, 6.14], [5.29, 0.98, 1.12], [2.1, 8.96, 7.72], [4.48, 0.12, 4.15], [1.6, 7.63, 2.3], [1.11, 4.31, 4.53], [0.16, 2.19, 3.35], [8.16, 2.4, 7.77], [4.91, 8.22, 4.77], [2.79, 0.99, 7.93], [3.09, 5.89, 4.24], [2.43, 9.16, 4.79], [4.97, 3.22, 6.33], [9.79, 0.4, 1.91], [1.75, 0.02, 2.56], [7.39, 9.91, 6.04], [8.98, 0.78, 4.47], [9.29, 8.32, 8.91], [2.23, 1.76, 5.24], [7.47, 5.03, 1.53], [2.48, 2.68, 2.36], [2.46, 4.9, 6.65], [8.17, 6.51, 4.07], [10.55, 5.5, 2.42], [5.56, 3.41, 3.75], [1.14, 6.37, 8.67], [10.5, 0.59, 9.05], [6.28, 4.21, 8.43], [6.52, 9.19, 8.81], [9.89, 5.57, 10.48], [0.82, 6.7, 5.51], [7.38, 6.67, 9.55], [5.58, 5.7, 5.56], [4.12, 6.57, 0.02], [2.23, 1.11, 0.29], [4.58, 4.01, 0.77], [7.76, 0.01, 0.11], [2.09, 5.05, 0.66], [9.82, 4.97, 7.32], [7.17, 10.13, 3.32], [3.9, 9.72, 9.42], [7.46, 2.88, 10.25], [7.57, 4.06, 5.64]], "Si": [[7.46, 0.26, 4.75], [3.26, 10.06, 7.99], [3.59, 5.03, 10.57], [6.19, 3.14, 5.16], [1.91, 5.54, 5.24], [6.88, 2.68, 8.73], [9.36, 1.48, 3.05], [4.01, 9.49, 5.07]], "Sn": [[0.4, 6.97, 0.87], [4.58, 4.95, 7.41], [7.86, 8.59, 10.3]], "Zn": [[8.67, 8.61, 6.89], [9.4, 1.09, 10.54], [9.23, 4.2, 1.72], [9.3, 6.34, 8.68], [1.71, 4.51, 2.56], [7.17, 4.94, 10.26], [5.76, 4.5, 2.27], [7.06, 1.7, 1.18], [10.14, 6.76, 3.94], [3.06, 1.25, 3.58], [0.36, 9.28, 8.86], [5.59, 10.59, 10.05], [5.42, 10.08, 2.46], [0.98, 8.59, 6.03], [7.57, 6.84, 2.26], [3.52, 2.03, 6.55], [2.74, 7.37, 8.94], [6.21, 7.39, 8.11], [9.02, 9.34, 2.69], [1.51, 1.69, 9.22], [6.26, 10.55, 7.41], [10.01, 0.89, 7.19], [0.54, 4.1, 10.33], [3.8, 2.2, 0.94], [2.61, 9.73, 0.6]]}}, "density": {"method": "The volume that VASP's r²SCAN+rVV10 gave after the learned potential's quench.", "known_error": "It was 4% from the measured density (root mean square) in 45 oxide glasses and dense films.", "g_per_cm3": 4.69}, "thermal_conductivity": {"method": "Calculated by the harmonic theory of Allen and Feldman, in r²SCAN+rVV10 without spin, by our plane-wave PAW DFT code. That relaxed the cell's atoms again at its volume, to 0.003 eV/Å, and found its force constants by perturbation theory, at 500 eV and Γ. They were interpolated to 4×4×4 wavevectors, with the long-ranged forces of the Born charges. A mode's diffusivity sums its couplings to the others by the heat flux, and we gave that sum's delta function a Gaussian's standard deviation of 1.2 meV, which is four spacings of the lower half of the modes. The modes have Bose–Einstein statistics, and the structure is frozen at every temperature. Anharmonicity, the long free paths of sound waves, any electrons' heat and a film's interfaces are left out.", "known_error": "It usually reads low, and it failed its check on films. For about 55 bulk oxide glasses at room temperature, it gave a median 0.8 of the measured value, and 0.65 to 1.1 for eight in ten. About a quarter of those were measured as diffusivities, which we multiplied by our own heat capacities. For 19 oxide and nitride films the median was 0.8 too, but that range was 0.5 to 1.6, and it predicted the changes between one laboratory's films no better than assuming none. In–Zn and In–Ga–Zn oxides read 0.45 to 0.75, and no oxide of Hf or Zr could be checked. Other temperatures are nearly unchecked, and the cold values can be much lower still, as Si₃N₄'s was at 100 K.", "at_300_k_w_per_m_k": 0.812, "along_x_y_and_z_at_300_k_w_per_m_k": [0.818, 0.812, 0.806], "by_temperature_w_per_m_k": {"100 K": 0.455, "150 K": 0.601, "200 K": 0.699, "250 K": 0.765, "300 K": 0.812, "400 K": 0.87, "500 K": 0.903, "600 K": 0.923}}, "dielectric_response": {"method": "Perturbation theory in r²SCAN+rVV10 by our DFT code, on a shifted 2×2×2 mesh, with the ions' part from the harmonic modes at Γ. One soft mode can dominate that part in a cell.", "known_error": "These weren't themselves checked against measurements. In 356 oxide cells both constants were a median 2% above those of a method in VASP, whose static constant erred by about 25% against measured oxides. That one was 1.6 to 1.8 times too high for five of nine films with much La or Zr, and only 0.4 to 0.6 of the four highest measured constants, those of Nb₂O₅, SrTa₂O₆, LaLuO₃ and a bismuth borate.", "electronic_dielectric_constant": 3.44, "static_dielectric_constant": 13.8, "mean_born_charges_e": {"Al": 2.78, "O": -1.91, "Si": 3.24, "Sn": 3.89, "Zn": 2.12}}, "run_times": ["r²SCAN+rVV10 relaxation, perturbation theory with a field and Allen–Feldman sums in our DFT code (103 atoms): 541 s on 16 vCPUs (AMD EPYC)."]}